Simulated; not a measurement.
{"formula": "Y5Sc4", "space_group": "P6_3/mcm", "property": "electric field gradients and quadrupole couplings", "method": {"name": "r²SCAN", "program": "dft", "known_error": "In our tests on 74 crystals, 83 quadrupole couplings of various elements lay typically 10% from the measured ones, and within 25% four times in five, though small ones can be far off."}, "notes": ["The gradients are for atoms at rest. Vzz is the tensor's principal value of largest size. A coupling is the size of eQVzz/h, for the isotope's tabulated quadrupole moment Q (Stone, IAEA, INDC(NDS)-0833, 2021). A site's number counts its element's sites in the structure's order."], "caution": "Some of these results are doubtful; see the notes after them.", "values": {"sites": {"Y1": {"Vzz_1e21_V_per_m2": 1.59, "asymmetry": 0.0}, "Y2": {"Vzz_1e21_V_per_m2": -4.28, "asymmetry": 0.78}, "Sc1": {"Vzz_1e21_V_per_m2": -3.64, "asymmetry": 0.0, "Vzz_axis": "along c (towards a neighbouring Sc)", "isotope": "45Sc", "quadrupole_coupling_size_MHz": 19.4, "highest_NQR_line_MHz": 4.15}, "Sc2": {"Vzz_1e21_V_per_m2": 2.1, "asymmetry": 0.43, "Vzz_axis": "at right angles to c", "isotope": "45Sc", "quadrupole_coupling_size_MHz": 11.2, "highest_NQR_line_MHz": 2.35}}}, "structure": {"cell": {"a": 9.457, "c": 6.771}, "sites": [["Y", "4d", "1/3", "2/3", 0], ["Y", "6g", 0.2963, 0, 0.25], ["Sc", "2b", 0, 0, 0], ["Sc", "6g", 0.6402, 0, 0.25]], "relaxed_in": "r²SCAN", "starting_structure": "a calculated one from the Alexandria database"}, "ground_state": {"method": "r²SCAN", "program": "dft", "energy_above_hull_meV_per_atom": 79, "magnetic_order": "none"}, "notes_on_the_results": {"notes": ["At Y1 and Y2, a coarser mesh of k-points may change the gradient by up to a quarter, or by 0.04 × 10²¹ V/m² where it is small."]}, "run_times": {"this_property": ["r²SCAN single point with electric field gradients, 2 runs (18 atoms): 16 s (216 k-points) and 23 s (490 k-points) on 16 vCPUs (Intel Xeon)."]}}